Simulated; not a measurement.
{"formula": "MgIr2Al", "space_group": "P4/mmm", "property": "relaxed structure and formation energy", "method": {"name": "r²SCAN", "program": "our DFT code", "known_error": "On alloys and other crystals with few anions or none in our tests, it missed measured formation enthalpies by 0.05 eV per atom and volumes by 1.5% on average. Its competing phases and elements may have used one too. Put on one zero, their energies agreed within 0.13 meV per atom in nine of ten, but about one magnetic run in fifty ended in another state."}, "notes": ["A learned potential took the relaxation's first steps, and DFT finished it. No distortion of lower symmetry was looked for, except any that an order of spins or orbitals brings, so the crystal may be unstable against one.", "The values with spin–orbit coupling rest on a further run, with no atom moved. All the others leave it out. In our tests on six compounds, our DFT code and VASP differed by 0.01 eV per atom on average in the coupling's effect on the formation energy.", "The hull is built from a list of measured and predicted phases of these elements, in the same method. Most of those were relaxed by a learned potential and then loosely by DFT, which in a few left the potential's cell as it was.", "In our tests the cohesive energies of 22 transition metals missed by 0.4 eV per atom on average, and a compound carries its elements' errors in proportion.", "The states at the Fermi level are averaged over about 0.1 eV.", "The formation energy is relative to hcp Mg, fcc Ir and fcc Al."], "values": {"formation_energy_eV_per_atom": -0.768, "energy_above_hull_meV_per_atom": 2, "cohesive_energy_eV_per_atom": 5.66, "band_gap_eV": 0.0, "states_at_fermi_level_per_eV_per_atom": 0.23, "unenhanced_sommerfeld_coefficient_mJ_per_K2_per_mol_of_atoms": 0.54, "density_g_per_cm3": 12.91, "volume_Å3_per_atom": 14.01, "magnetic_order": "none", "formation_energy_with_spin_orbit_eV_per_atom": -0.739, "band_gap_with_spin_orbit_eV": 0.0, "states_at_fermi_level_with_spin_orbit_per_eV_per_atom": 0.27, "dimensions_of_bonding": 3, "is_polar": false, "nearest_neighbours_Å": {"Ir–Al": 2.58, "Mg–Ir": 2.68}, "neighbours": {"Mg": "8 Ir at 2.68 Å, 4 Mg at 3.02 Å and 2 Al at 3.07 Å", "Ir": "4 Al at 2.58 Å, 4 Mg at 2.68 Å and 5 Ir (1 at 2.90 and 4 at 3.02 Å)", "Al": "8 Ir at 2.58 Å, 4 Al at 3.02 Å and 2 Mg at 3.07 Å"}, "lowest_mixture_of_other_formulas": [{"formula": "MgIr3Al2", "space_group": "Cmmm", "share_of_atoms": 0.75, "formation_energy_eV_per_atom": -0.892, "structure_is_by_analogy": true}, {"formula": "MgIr", "space_group": "Cmce", "share_of_atoms": 0.25, "formation_energy_eV_per_atom": -0.401, "structure_is_from": "the Materials Project"}], "energy_above_that_mixture_meV_per_atom": 2}, "structure": {"cell": {"a": 3.021, "c": 6.141}, "sites": [["Mg", "1a", 0, 0, 0], ["Ir", "2h", 0.5, 0.5, 0.2642], ["Al", "1b", 0, 0, 0.5]], "relaxed_in": "r²SCAN", "before_relaxation": {"source": "a calculated one from the Open Quantum Materials Database", "space_group": "P4/mmm", "cell": {"a": 3.049, "c": 6.196}, "sites": [["Mg", "1a", 0, 0, 0], ["Ir", "2h", 0.5, 0.5, 0.2645], ["Al", "1b", 0, 0, 0.5]]}}, "notes_on_the_results": {"notes": ["Another structure of this formula, one from the Materials Project in space group Fm-3m, lies 4 meV per atom above the crystal, which counts as a tie, and has nearly the same volume.", "The relaxed crystal is itself among the listed phases, one from OQMD.", "No lower state came from starting with parallel spins."]}, "run_times": {"relaxation_and_ground_state": ["The learned potential PET-MAD, first guess at the structure, which DFT may not use (4 atoms): 10 s on 4 vCPUs (AMD EPYC).", "Our DFT code, r²SCAN single point, 4 runs (4 atoms): from 6 s (512 k-points, light settings) to 8 s (512 k-points, spin-polarised, light settings) on 4 vCPUs (AMD EPYC), summing to 27 s.", "Our DFT code, r²SCAN relaxation (4 atoms, 648 k-points, 5 steps): 8 s on 4 vCPUs (AMD EPYC).", "Our DFT code, r²SCAN relaxation (4 atoms, 3,872 k-points, 5 steps): 12 s on 16 vCPUs (AMD EPYC).", "Our DFT code, r²SCAN single point with band energies (4 atoms, 810 k-points, bands at 337 k-points): 12 s on 4 vCPUs (AMD EPYC).", "Our DFT code, r²SCAN single point with density of states (4 atoms, 2,744 k-points): 14 s on 4 vCPUs (AMD EPYC).", "Our DFT code, r²SCAN+SOC single point with density of states (4 atoms, 2,744 k-points): 12 s on 16 vCPUs (AMD EPYC).", "Together these used 11 vCPU-minutes."]}}